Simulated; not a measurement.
{"formula": "GeSe", "space_group": "Pnma", "property": "relaxed structure and ground state", "method": {"name": "HSEsol", "program": "dft", "in_general": "The crystal is relaxed with density functional theory in a plane-wave PAW code, using HSEsol, a hybrid of PBEsol with a quarter of exact exchange at short range, with spin. DFT starts from a learned potential's guess (PET-MAD or PET-OMat) where that lies near the starting structure, and from the starting structure too where the guess goes far. A few collinear magnetic orders are tried wherever a moment survives, and the relaxation keeps the starting symmetry unless such an order lowers it. All this is at 0 K, for perfectly ordered crystals, without zero-point energy, spin–orbit coupling, a Hubbard U or long-range dispersion forces. Here r²SCAN relaxes each crystal first and searches its magnetic orders. HSEsol then relaxes it again on a coarser k-mesh, and its energy is corrected to the usual mesh by the change that r²SCAN shows between the two. In HSE06, where we tested it, that leaves an error of about 2 meV per atom in an insulator, and up to 20 in a metal. Where both functionals give a crystal no moments and a gap of over 0.15 eV, and r²SCAN shows that the coarser mesh displaces its structure, that is corrected in the same way.", "caveats": ["HSEsol keeps HSE06's screening length, which HSE06's authors chose partly by its agreement with 13 solids' measured band gaps, and this crystal may have been among them."]}, "structure": {"cell": {"a": 10.746, "b": 3.797, "c": 4.407}, "sites": [["Ge", "4c", 0.1215, 0.25, 0.1145], ["Se", "4c", 0.3531, 0.25, 0.9965]], "relaxed_in": "HSEsol", "starting_structure": "a measured one from the Crystallography Open Database", "before_relaxation": {"space_group": "Pnma", "cell": {"a": 10.79, "b": 3.82, "c": 4.38}, "sites": [["Ge", "4c", 0.121, 0.25, 0.106], ["Se", "4c", 0.352, 0.25, 0.997]]}}, "values": {"volume_Å3_per_atom": 22.48, "density_g_per_cm3": 5.6, "formation_energy_eV_per_atom": -0.221, "band_gap_eV": 1.16, "least_direct_gap_eV": 1.28, "magnetic_order": "none"}, "measured": ["Measured at an unlisted temperature: a = 10.790 Å, b = 3.820 Å and c = 4.380 Å (Okazaki, Journal of the Physical Society of Japan 13, 1151, 1958; COD 1528768). The relaxed volume is 0.4% smaller. In the measured cell, the relaxed fractional coordinates put every atom within 0.04 Å of its measured place."], "notes_on_the_results": {"notes": ["Relaxed GeSe: space group Pnma, 8 atoms in the primitive cell, 22.48 Å³ per atom, 5.60 g/cm³", "Neighbours: Ge has 3 Se (1 at 2.54 and 2 at 2.55 Å) [GeSe₃ trigonal pyramid]. Se has 3 Ge (1 at 2.54 and 2 at 2.55 Å). The shortest Ge–Ge distance is 3.38 Å.", "The strongest bonds, judged by their lengths, form layers, and the shortest contact between those is Ge–Se at 3.36 Å.", "Formation energy: −0.221 eV per atom, from Ge (space group Fd-3m) and trigonal Se (space group P3_121).", "Magnetism: no moments.", "r²SCAN had relaxed the crystal to 24.78 Å³ per atom.", "Band gap (HSEsol): 1.16 eV, indirect, from a point near k = (0, 0, 0.33) to Γ. The least direct gap is 1.28 eV, at Γ. On this structure r²SCAN's gap is 0.92 eV, and its least direct gap is 1.01 eV. Here k is in the reciprocal axes of the conventional cell."]}, "run_times": {"this_calculation": ["r²SCAN single point, 5 runs (8 atoms): from 10 s (36 k-points) to 42 s (50 k-points, spin-polarised) on 4 vCPUs, summing to 1.9 min.", "r²SCAN relaxation, 2 runs (8 atoms, 9 steps): 81 s (50 k-points) and 83 s (36 k-points) on 4 vCPUs (Intel Xeon).", "r²SCAN relaxation, 2 runs (8 atoms): 37 s (256 k-points, 12 steps) and 47 s (210 k-points, 7 steps) on 16 vCPUs (AMD EPYC).", "HSEsol relaxation, 2 runs (8 atoms): 4.7 min (36 k-points, 7 steps) and 6.3 min (24 k-points, 11 steps) on 16 vCPUs (AMD EPYC).", "HSEsol single point (8 atoms, 36 k-points): 38 s on 16 vCPUs (AMD EPYC).", "r²SCAN single point with band energies, 2 runs (8 atoms, 60 k-points): 15 s (bands at 11 k-points) and 24 s (bands at 84 k-points) on 4 vCPUs (AMD EPYC).", "HSEsol single point with band energies (8 atoms, 108 k-points, bands at 2 k-points): 1.8 min on 16 vCPUs (Intel Xeon).", "Together these used 4.3 vCPU-hours."]}}